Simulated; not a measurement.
{"material": "P-3m1 TiSe₂(0001) on P4/mmm CuAu(110)", "family": "joints between two conductors", "design": {"substrate": "CuAu", "film": "TiSe2", "fit": 1}, "method": "One abrupt interface between two stoichiometric slabs in vacuum, at 0 K, with the film strained to the substrate. Indices are on the axes of each space group's standard setting. Each crystal was relaxed beforehand in r²SCAN+rVV10 in VASP. The learned potential PET-MAD ranked its faces and endings, and with D3 chose the arrangement, and but for magnetic metals and some other magnets set the film's thinning and inner displacements and each slab's far face, which DFT holds as they are. r²SCAN+rVV10 in our DFT code (PAW, 480 eV, dipole correction) relaxed up to 6 Å on each side of the interface, and the same atoms of each slab alone, for up to three pairs of endings. The values are those of the pair with the highest work of separation less the cost of its two cuts, which is the potential's less what the bare slabs gain in DFT.", "check_against_measurements": {"summary": "The works were compared with published values for 30 pairs. The 6 pairs of solid elements, whose values rest on estimated surface energies, were 0.27 J/m² off (root mean square), but the 24 of a metal on a carbide, nitride or boride, mostly measured as liquid drops and then raised by 28% (the median by which the solid metals' calculated surface energies exceed their liquids' measured surface tensions), were 1.3 J/m² too high on average, and their differences hardly beat predicting none (1.15 against 1.26 J/m²). The work functions of 41 faces, nearly all of elements, were 0.31 eV off, and 0.11 eV too low on average. Works between other compounds, and the distance, are unchecked. About a fifth of the library was added after this comparison: most of its magnets, ordered alloys and semimetals, every crystal of over 24 atoms, and those with Pr, Nd or a noble gas.", "properties": {"work of separation": {"bar": "missed, with an error in a change of 1.18 J/m², against a bar of 0.45 and 1.44 for predicting no change", "least_change_taken_as_resolved": "1.45 J/m²"}, "contact potential": {"bar": "missed, with an error in a change of 0.41 eV, against a bar of 0.30 and 0.82 for predicting no change", "least_change_taken_as_resolved": "0.45 eV"}}}, "warnings": ["Nothing tests how far the two crystals would react in time, or whether this interface could be grown. Other faces, endings or oxygen contents can give very different values."], "caution": "Some of these results are doubtful; see the notes after them.", "substrate": {"formula": "CuAu", "space_group": "P4/mmm", "face": "(110)", "cells_in_the_ending": 1, "outer_planes_before_relaxing": "CuAu, CuAu at 2.0 Å", "on_the_relaxed_bare_face": "each element's outermost atom lies at a depth of 0.0 Å for Au and 0.1 Å for Cu", "bare_work_function_eV": 4.95}, "film": {"formula": "TiSe2", "space_group": "P-3m1", "face": "(0001)", "cells_in_the_ending": 1, "outer_planes_before_relaxing": "Se, Ti at 1.5 Å", "on_the_relaxed_bare_face": "each element's outermost atom lies at a depth of 0.0 Å for Se and 1.5 Å for Ti", "note": "The lattice lengths are the unstrained crystal's, and the bare levels the strained film's.", "bare_work_function_eV": 5.45}, "fit": "4 cells of TiSe₂(0001) on 3 of CuAu(110), with [11-20] along [001], in 42.1 Å² and 60 atoms; the film is strained by +0.1% and −3.4% in the plane and +1.6% along its normal", "values": {"work_of_separation_J_per_m2": 1.03, "shortest_distance_across_A": 2.55, "contact_potential_eV": 0.49}, "standard_errors": {}, "definitions": {"work_of_separation_J_per_m2": "The energy to part the interface into two relaxed slabs, with the film still strained.", "shortest_distance_across_A": "The shortest distance between an atom of the substrate and one of the film.", "contact_potential_eV": "The film's work function less the substrate's, on the bare faces that join."}, "search": ["the learned potential PET-MAD, with D3's dispersion, relaxed 32 placings, and has a work of separation of 1.15 J/m² for this one", "CuAu ends, before relaxing and in one cell of its face, in CuAu, CuAu at 2.0 Å", "TiSe₂ ends, before relaxing and in one cell of its face, in Se, Ti at 1.5 Å", "CuAu's (110) is (100) on the fcc-like axes that are often used for it"], "other_endings": [], "bonding": "shortest distance across 2.55 Å (Se–Cu, the film's atom first); contacts within 1.17 times their covalent radii and 0.7 Å of both atoms' shortest: Se–Cu 7.1 per nm² at 2.55–2.63 Å, Se–Au 2.4 per nm² at 2.57 Å", "structure": {"cell_A": [[3.427, 0.0, 0.0], [0.0, 12.295, 0.0], [0.0, 0.0, 35.84]], "symbols": "Cu Au Cu Au Cu Au Cu Au Cu Au Cu Au Cu Au Cu Au Cu Au Cu Au Cu Au Cu Au Cu Au Cu Au Cu Au Cu Au Cu Au Cu Au Se Ti Se Se Ti Se Se Ti Se Se Ti Se Se Ti Se Se Ti Se Se Ti Se Se Ti Se", "substrate_atoms": 36, "positions_from_the_learned_potential_A": [[3.42, 2.04, 7.12], [1.71, 12.29, 7.03], [3.42, 12.29, 9.07], [1.71, 2.05, 9.12], [0.0, 2.05, 11.14], [1.71, 12.29, 11.14], [0.01, 0.0, 13.19], [1.72, 2.05, 13.18], [0.03, 2.05, 15.27], [1.73, 0.03, 15.24], [0.03, 12.27, 17.28], [1.76, 2.07, 17.28], [3.42, 6.14, 7.12], [1.71, 4.09, 7.03], [3.42, 4.1, 9.07], [1.71, 6.15, 9.12], [0.0, 6.14, 11.14], [1.71, 4.1, 11.14], [0.01, 4.09, 13.19], [1.71, 6.14, 13.18], [3.42, 6.14, 15.21], [1.73, 4.08, 15.23], [0.03, 4.16, 17.29], [1.71, 6.18, 17.18], [3.42, 10.24, 7.12], [1.71, 8.19, 7.03], [3.42, 8.19, 9.07], [1.71, 10.24, 9.12], [0.0, 10.24, 11.14], [1.71, 8.19, 11.14], [3.42, 8.2, 13.17], [1.71, 10.26, 13.18], [3.42, 10.27, 15.22], [1.68, 8.2, 15.2], [3.39, 8.2, 17.27], [1.71, 10.23, 17.19], [0.37, 3.05, 28.81], [2.08, 4.09, 27.27], [2.09, 2.06, 25.73], [0.37, 3.11, 22.85], [2.06, 4.15, 21.34], [2.07, 2.1, 19.83], [2.09, 12.28, 28.81], [0.37, 1.01, 27.27], [0.37, 11.28, 25.73], [2.07, 12.26, 22.83], [0.36, 1.06, 21.37], [0.35, 11.42, 19.65], [0.37, 9.2, 28.81], [2.08, 10.23, 27.27], [2.09, 8.21, 25.73], [0.38, 9.24, 22.69], [2.09, 10.3, 21.19], [2.15, 8.26, 19.58], [2.09, 6.13, 28.81], [0.37, 7.16, 27.27], [0.37, 5.13, 25.73], [2.11, 6.23, 22.74], [0.41, 7.2, 21.17], [0.37, 5.09, 19.67]], "relaxed_positions_A": [[3.42, 2.04, 7.12], [1.71, 12.29, 7.03], [3.42, 12.29, 9.07], [1.71, 2.05, 9.12], [0.0, 2.05, 11.14], [1.71, 12.29, 11.14], [0.0, 0.0, 13.2], [1.72, 2.05, 13.19], [0.03, 2.05, 15.27], [1.73, 0.03, 15.25], [0.02, 12.26, 17.3], [1.75, 2.06, 17.28], [3.42, 6.14, 7.12], [1.71, 4.09, 7.03], [3.42, 4.1, 9.07], [1.71, 6.15, 9.12], [0.0, 6.14, 11.14], [1.71, 4.1, 11.14], [0.0, 4.09, 13.2], [1.71, 6.14, 13.18], [3.41, 6.14, 15.2], [1.73, 4.08, 15.24], [0.02, 4.17, 17.31], [1.69, 6.17, 17.18], [3.42, 10.24, 7.12], [1.71, 8.19, 7.03], [3.42, 8.19, 9.07], [1.71, 10.24, 9.12], [0.0, 10.24, 11.14], [1.71, 8.19, 11.14], [3.41, 8.2, 13.18], [1.71, 10.26, 13.19], [3.41, 10.26, 15.22], [1.67, 8.2, 15.2], [3.37, 8.2, 17.27], [1.69, 10.23, 17.2], [0.38, 3.04, 28.9], [2.09, 4.08, 27.36], [2.09, 2.05, 25.82], [0.37, 3.12, 22.87], [2.08, 4.14, 21.34], [2.07, 2.11, 19.83], [2.09, 12.26, 28.9], [0.37, 1.0, 27.36], [0.38, 11.27, 25.82], [2.08, 12.27, 22.84], [0.37, 1.07, 21.37], [0.36, 11.41, 19.68], [0.38, 9.19, 28.9], [2.09, 10.22, 27.36], [2.09, 8.2, 25.82], [0.39, 9.24, 22.72], [2.11, 10.31, 21.23], [2.16, 8.27, 19.61], [2.09, 6.12, 28.9], [0.37, 7.15, 27.36], [0.38, 5.12, 25.82], [2.12, 6.23, 22.76], [0.42, 7.21, 21.2], [0.39, 5.11, 19.69]], "largest_force_eV_per_A": 0.026}, "notes_on_the_results": {"warnings": ["TiSe₂ has few states at its Fermi level, which its faces, strain or doping can therefore move, and it's calculated without spin–orbit coupling.", "The calculated cell of CuAu differs in shape from its measured one by over 5%, so the fit and the strains may not be the real crystal's."]}, "run_times": ["structure search with the learned potential PET-MAD and D3 (60 atoms): 61 s on 16 vCPUs (AMD EPYC).", "r²SCAN+rVV10 relaxation of a slab in our DFT code, 3 runs (24 to 60 atoms): 67 to 192 s each on 16 vCPUs (Intel Xeon).", "r²SCAN+rVV10 single point of a slab in our DFT code (60 atoms): 234 s on 60 vCPUs (AMD EPYC).", "r²SCAN+rVV10 single point of a slab in our DFT code, 2 runs (24 to 36 atoms): 117 to 195 s each on 16 vCPUs (Intel Xeon)."]}